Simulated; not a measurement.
{"step": "TiBr4* → TiBr3* + Br*", "covered_by": "Br*, 10 in the cell, or 7.3 a nm²", "face": "γ-TiAl(110)", "about": "Part of a network of reactions for the thermal atomic layer deposition of TiAl on itself. The slab was cut from the crystal at rev-vdW-DF2's lattice (a = 2.808, c = 4.064 Å), and is 8.4 Å thick, with its lowest 57% of atoms held and Al outermost. Its indices are those of the usual four-atom cell, whose a is √2 times that one. In rev-vdW-DF2 it had the lowest surface energy, by only 1 to 3%, of 8 endings of 5 low-index faces that aren't polar, each in its smallest cell, at chemical potentials midway between those of the film's equilibria with its two neighbouring solids. In rev-vdW-DF2's tests of this slab with Cl, CO and an adatom, a finer k-mesh than the energies' moved an energy of adsorption by up to 0.02 eV (1.3%), a wider cell (where the site was the same) by 0.02 eV (1.4%), and more held layers by 0.09 eV (6.0%), where the percentages are of those energies' mean size. The film is taken to be this form of the crystal, though it may grow in another, or be amorphous. The clean slab has no moment in rev-vdW-DF2, but r²SCAN+rVV10 has a magnetic state that is 5 meV an atom lower, which isn't used.", "method": "Plane-wave PAW DFT in our DFT code. rev-vdW-DF2 made the structures and vibrations, from starts that learned potentials proposed, and r²SCAN+rVV10, optB88-vdW and RPBE are single points on those structures. optB88-vdW is close kin to rev-vdW-DF2, so their agreement shows little. RPBE has no dispersion, so it binds large fragments too weakly, to the slab and to each other. A star marks what is adsorbed. Energies are electronic, with no zero-point energy unless they say so. PET-MAD ran with D3 dispersion. The slab is Al48Ti36, with its lowest 48 atoms held, in a cell of 1.37 nm² by 30 Å, with a dipole correction. Its k-mesh is 2×2 shifted for structures and 3×3 for energies, which are extrapolated from a Gaussian smearing of 0.2 eV. Each energy had a search for lower electronic states. rev-vdW-DF2's also tested for a magnet, and the other methods have spin only where it found one. In a bond or a structure the slab's atoms are marked (s) and the layer's (l), and z is from the slab's highest atom under the layer alone. Atoms count as bonded within 1.22 times the sum of their covalent radii plus 0.1 Å, and hollows of different stacking aren't told apart. Wavenumbers are with the slab held still, so by the reduced mass the stretch of a bond to one of its atoms is too low, by up to about half where that atom is much the lighter. The layer is held still too, so the stretch of a heavy atom's bond to one of its light atoms can be several times too low. The layer's copies are spectators, and whatever the equation names is added to them. Every structure has that same count, which stay whole on the slab but are arranged anew, and its energy is taken against the layer alone, as its own search arranged it, which needn't be the lowest way. What is added can squeeze the spectators into the rest of a small cell, which can cost more than on a wide face at this coverage. Only a metal atom that is added, bare or in a complex, may bond to spectators, and not if one of its ligands is their like. Any other bond to one counts as another species, and so as another step. Whether such a layer would form, or last at a process's temperature, isn't tested here. Each reactant and product is at its lowest found, in a cell of its own with the whole layer. But TiBr4* was sought by landing the free molecule, so a lower form may lie behind a barrier. A path may pass through such a form, and the values still count from the given one.", "the_layer_alone_in_rev-vdW-DF2": {"copies_by_their_bonds": {"Br to 2 Al": 4, "Br to 1 Al": 3, "Br to 1 Al and 2 Ti": 2, "Br to 1 Al and 1 Ti": 1}, "it_rebuilds_the_face": "It moves atoms of the slab by up to about 1.3 Å."}, "search": "The learned potential PET-MAD began 36 scans and 80 guesses with the bonds half made, tried tops in 96 further arrangements of the spectators, and refined the lowest.", "known_errors": ["Against 15 barriers of small molecules on Ru, Rh, Ir and NiAl, derived from measurements (three are those of functionals that match molecular beams, one of them RPBE), the mean absolute error was 0.41 eV (46% of the mean size) in rev-vdW-DF2, 0.50 (55%) in r²SCAN+rVV10, 0.35 (39%) in optB88-vdW and 0.16 (18%) in RPBE. On average rev-vdW-DF2 put the 7 from the gas 0.56 eV (77%) too low, the 5 splittings on the surface 0.29 eV (31%) too low and the 3 recombinations 0.28 eV (22%) too high. In rev-vdW-DF2, 29 differences between them of over 0.2 eV (0.87 on average) were 58% off, and 86% had the right sign. So rev-vdW-DF2 missed our pass mark (0.2 eV and 25%, with differences under 50% off and 85% right in sign). RPBE met it. Trends between faces are barely tested. No measured case had a halogen, a precursor or a large ligand, or was on Mo or a silicide.", "In all 26 whole reactions that were checked against tabulated enthalpies (of metal halides, carbonyls and RuO₄), all four methods put the way from the gaseous precursor to the film too far uphill, by a mean 1.6 to 1.9 eV a molecule (47% to 57% of the mean size). Their spread doesn't show this error, and how it's shared among the steps is unknown.", "That check is of clean faces. Among spectators only two values were checked, water's binding among O on Ru and CO's barrier to burning among O on Rh (with 0.44 of a layer, against the measured 0.5), and the mean absolute error was 0.18 eV (20% of the mean size) in rev-vdW-DF2, 0.33 (37%) in r²SCAN+rVV10, 0.18 (21%) in optB88-vdW and 0.27 (30%) in RPBE. These are too few for a pass.", "A lower arrangement may exist. A fragment that is no step's reactant has seldom had such a start.", "Of 161 random states and tops on covered faces, a search twice as long from another seed found one lower by over 0.1 eV for 29 (18%), by 1.12 eV at most, and only a higher one for 25. It found one for 1 of the 2 that had none.", "In 14 random cases with no spin in the narrower cells, VASP's r²SCAN+rVV10 gave the saddles' heights over their two ends within 0.008 eV of this program's on average (1.0% of their mean size), and 0.04 eV at worst."], "outcome": "Its barrier is unknown, which doesn't show that the step is slow. At the top that was found, a spectator had reacted or been pushed off, or an atom of the slab had left its site. That may mean that the layer leaves it no room or reacts with it, or only that the search failed.", "notes": ["TiBr4* is bound differently on the clean face (Ti to 4 Al and 1 Ti; Br to 1 Al (×4)), so the two faces' values are of unlike states."], "doubts": ["Some of these results are doubtful; see the notes after them."], "notes_on_the_results": {"doubts": ["TiBr4*, with the layer, moves an atom of the slab by about 1.42 Å, so it doesn't simply lie on the face as that was cut.", "In rev-vdW-DF2 1 of 6 starts of TiBr4* didn't stay as they were. The lowest of those moved an atom of the surface by 1.9 Å, 0.07 eV above the given state.", "Br*, with the layer, moves an atom of the slab by about 1.62 Å, so it doesn't simply lie on the face as that was cut.", "In rev-vdW-DF2 2 of 5 starts of Br* didn't stay as they were. The lowest of those moved an atom of the surface by 2.1 Å, 0.05 eV below the given state, which may be short-lived."]}, "run_times": ["a search for a fragment's layers with the learned potential PET-MAD (104 atoms): 5,865 s on 16 vCPUs (AMD EPYC).", "anneals by molecular dynamics, and relaxations with a learned potential, and not DFT (94 atoms): 144 s on one shared H100.", "relaxations with a learned potential, and not DFT (94 atoms): 2 s on one shared H100.", "rev-vdW-DF2 relaxation of a slab in our DFT code, 4 runs (94 atoms): 99 to 161 s each on 16 vCPUs (AMD EPYC).", "rev-vdW-DF2 single point on a slab in our DFT code, with a search for lower electronic states, 3 runs (94 to 99 atoms): 75 to 345 s each on 16 vCPUs (AMD EPYC, Intel Xeon).", "a search for a fragment's poses with the learned potential PET-MAD (89 atoms): 1,091 s on 16 vCPUs (AMD EPYC).", "a search for a step's saddles with the learned potential PET-MAD, 2 runs (89 to 99 atoms): 415 to 3,372 s each on 16 vCPUs (AMD EPYC).", "a search for a fragment's poses among spectators with the learned potential PET-MAD (99 atoms): 1,087 s on 16 vCPUs (AMD EPYC).", "rev-vdW-DF2 search for a saddle and its ends in our DFT code, with the learned potential PET-MAD choosing the steps (99 atoms): 989 s on 16 vCPUs (AMD EPYC).", "r²SCAN+rVV10 single point on a slab in our DFT code, with a search for lower electronic states, 2 runs (94 to 99 atoms): 139 to 225 s each on 16 vCPUs (AMD EPYC).", "optB88-vdW single point on a slab in our DFT code, with a search for lower electronic states, 2 runs (94 to 99 atoms): 53 to 60 s each on 16 vCPUs (AMD EPYC).", "RPBE single point on a slab in our DFT code, with a search for lower electronic states, 2 runs (94 to 99 atoms): 37 to 50 s each on 16 vCPUs (AMD EPYC).", "rev-vdW-DF2 force constants of an adsorbate by finite differences in our DFT code (99 atoms): 447 s on 16 vCPUs (AMD EPYC)."]}